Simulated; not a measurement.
{"formula": "HfTiC2", "space_group": "R-3m", "property": "orbital make-up of the electronic states", "method": {"name": "r²SCAN, with Löwdin's projections of the states", "program": "our DFT code", "known_error": "In our tests on 61 crystals, our DFT code and VASP agreed within 0.05 eV on a centre and 1 point on a share nine times in ten, but another choice of orbitals often changes a share by 10 to 60% of itself, and typically moves a centre by 0.1 eV, or by 0.3 for an early metal's d and 0.7 for a metal's p."}, "notes": ["Our DFT code projects the states on free atoms' orbitals, made orthogonal by Löwdin's method, and our own script averages over energy, so counts and shares are approximate.", "A shell's centre is the mean energy of the middle 80% of its filled states, over all its element's atoms, and its marks are the means around their 10% and 90% points. Its count includes its share of the bonds, so a formally empty shell has one too.", "Energies are from the Fermi level, and states are counted down to −17 eV. A shell may have gaps between its marks, so its centre is a mean and needn't be a level. Weight in a distant band can pull a mark far out, and the centre too.", "Densities of states are of both spins, and are converged to about 5%, except beside narrow peaks and in dips. Those at the Fermi level are averaged over about 0.1 eV, so beside a steep edge they take in its tail.", "The rest of the states lies in shells that aren't named, such as most elements' outer s, or in no orbital, as between the atoms. Most metals' empty p shells aren't projected on, so their neighbours' counts and shares take in part of that weight.", "These states are calculated without spin–orbit coupling, which would split Hf 5d."], "values": {"filled_shells": {"Hf 5d": {"electrons_per_atom": 2.8, "centre_eV": null, "lower_mark_eV": null, "upper_mark_eV": -1.5}, "Ti 3d": {"electrons_per_atom": 2.6, "centre_eV": -2.89, "lower_mark_eV": null, "upper_mark_eV": -1.3}, "C 2p": {"electrons_per_atom": 3.3, "centre_eV": -2.92, "lower_mark_eV": -4.8, "upper_mark_eV": -1.3}}, "states_at_the_fermi_level_per_eV_per_atom": 0.12, "mean_states_per_eV_per_atom_in_ranges_from_the_fermi_level": {"−1.5 to 0 eV": 0.24, "−0.3 to 0 eV": 0.12, "0 to 0.3 eV": 0.13, "0 to 1.5 eV": 0.22}, "shares_at_the_fermi_level_percent": {"C 2p": 57, "Ti 3d": 24, "Hf 5d": 16, "the rest": 3}, "states_at_the_fermi_level_per_eV_per_atom_of_its_element": {"Hf 5d": 0.078, "Ti 3d": 0.12, "C 2p": 0.14}}, "structure": {"cell": {"a": 3.182, "c": 15.513}, "sites": [["Hf", "3a", 0, 0, 0], ["Ti", "3b", 0, 0, 0.5], ["C", "6c", 0, 0, 0.246]], "relaxed_in": "r²SCAN", "starting_structure": "a calculated one from the Materials Project"}, "ground_state": {"method": "r²SCAN", "program": "our DFT code", "energy_above_hull_meV_per_atom": 47, "magnetic_order": "none"}, "notes_on_the_results": {"notes": ["Part of Hf 5d lies far down, among the s bands, which pull its lower mark down to −10.6 eV, and can pull its centre too, which comes out at −4.00 eV, so neither is given as a value.", "Part of Ti 3d lies far down, among the s bands, which pull its lower mark down to −7.8 eV, so that isn't given as a value.", "Within 1.5 eV of the Fermi level the density of states, per eV and atom and averaged over about 0.1 eV, is highest (0.45) at the lower end of that range. Within 1.5 eV of the Fermi level it is lowest (0.11) at −0.20 eV."]}, "run_times": {"this_property": ["Our DFT code, r²SCAN single point with density of states (4 atoms, 13×13×13 k-mesh, 24×24×24 k-mesh for the density of states): 12 s on 16 vCPUs (AMD EPYC)."]}}